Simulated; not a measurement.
{"formula": "ZrAl8C7", "space_group": "R-3m", "property": "dilute substitutional solute", "of": {"solute": "Rh"}, "method": {"name": "r²SCAN supercell, relaxed in a fixed cell and corrected for its strain", "program": "dft", "known_error": "In pure non-magnetic metals, plain r²SCAN missed 22 measured heats of solution by 0.13 eV on average and up to 0.5, 32 changes of volume by 0.6 Å³ and up to 3.8, with transition metals' the worst, and 18 bindings with a vacancy by 0.07 eV and up to 0.2, and all three heats at saturation were 0.3 to 0.7 eV too high; no compound was checked."}, "notes": ["An element's sites are numbered in the order in which the structure lists them."], "caution": "Some of these results are doubtful; see the notes after them.", "structure": {"cell": {"a": 3.343, "c": 57.826}, "sites": [["Zr", "3a", 0, 0, 0], ["Al", "6c", 0, 0, 0.1839], ["Al", "6c", 0, 0, 0.2544], ["Al", "6c", 0, 0, 0.3733], ["Al", "6c", 0, 0, 0.4438], ["C", "3b", 0, 0, 0.5], ["C", "6c", 0, 0, 0.217], ["C", "6c", 0, 0, 0.3095], ["C", "6c", 0, 0, 0.4066]], "relaxed_in": "r²SCAN", "starting_structure": "a calculated one from the Materials Cloud three-dimensional crystals database, as copied in the data set Massive Atomic Diversity"}, "values": {"replaces": "C", "site": ["C", "3b", 0, 0, 0.5], "heat_of_solution_from_its_element_eV": 0.61, "chemical_potential_of_the_replaced_atom_for_that_heat_from_its_element_eV": 0.0, "heat_of_solution_at_saturation_eV": 2.56, "change_of_volume_Å3_per_solute_atom": 9.3}, "ground_state": {"method": "r²SCAN", "program": "dft", "energy_above_hull_meV_per_atom": 11, "magnetic_order": "none"}, "notes_on_the_results": {"notes": ["One atom of Rh took the place of one of C or Al or Zr in a supercell of 112 atoms that repeats every 8.8 Å, and the atoms were relaxed in the fixed cell. Each of nine unlike sites was calculated.", "Its heat of solution on C1 is 0.61 eV, counted from fcc Rh (space group Fm-3m). That is for the growth of the host that favours the solute most, with a chemical potential, counted from the element at 0 K, of 0.00 eV for C, in equilibrium with elemental C. The heat would be 1.48 eV on C3, 1.97 eV on Al3, 2.09 eV on Zr, 2.30 eV on C4, 2.56 eV on C2, 2.67 eV on Al2, 2.82 eV on Al4 and 3.05 eV on Al1, in the growth that favours each. At saturation the heat on C1 is 2.56 eV, with chemical potentials, counted from the elements at 0 K, of −1.95 eV for Rh and 0.00 eV for C, in equilibrium with elemental C, solid Al₄C₃ from the Materials Project and solid RhAl from the Materials Project. The higher the heat at saturation, the less dissolves.", "With the Rh on C1, relaxing moves the nearest atoms: 6 Al by between 0.07 Å inwards and 0.37 Å outwards. The Rh ends 0.79 Å off the site, and as nearest neighbours has 7 Al at 2.35 to 2.55 Å. By the cell's stress and the host's bulk modulus, each atom of Rh would swell the crystal by 9.3 Å³, or 80% of a mean atom's volume. For the fixed cell's strain, 0.02 eV has been taken off its energy there. For a large misfit, larger cells changed the heats by up to 0.2 eV in our three tests, and may change them by more. The Rh has next to no moment.", "On C3 the Rh would change the volume by +10.0 Å³, ends 0.66 Å off the site, and has 4 Al at 2.34 to 2.57 Å. On Al3 it would change the volume by −0.3 Å³, and has 4 C at 1.98 to 2.14 Å. On Zr it would change the volume by −6.9 Å³, and has 6 C at 2.38 Å. On C4 it would change the volume by +8.4 Å³, ends 1.13 Å off the site, and has 4 Al at 2.20 to 2.60 Å and 2 C at 2.41 Å.", "No site between the atoms was calculated. Each cell was relaxed again after the Rh had been pushed 0.3 Å off its place, so that no symmetry could hold it. That lowered the cell's energy by 0.83 eV for the lone Rh on C1, and the results above are for that form. A lower form may still have been missed. Zero-point motion and the entropy of vibrations are left out.", "Only the neutral solute was calculated. The host's bands only touch or overlap slightly, so the real crystal may have a gap, and a charged solute may then cost less.", "The remaining notes are on the crystal's structure and ground state.", "The ground state's bands, in r²SCAN, touch or overlap only slightly, and that functional can close a real gap."]}, "run_times": {"this_property": ["Choice of a supercell, 2 runs: 2 to 3 s each on 16 vCPUs (AMD EPYC).", "r²SCAN single point (16 atoms, 980 k-points): 46 s on 16 vCPUs (AMD EPYC).", "r²SCAN single point, 22 runs: from 35 s (16 atoms, 980 k-points) to 7.0 min (112 atoms, 140 k-points) on 16 vCPUs, summing to 60 min.", "r²SCAN relaxation in a fixed cell, 28 runs (112 atoms, 18 k-points): from 35 s (5 steps) to 2.3 min (14 steps) on 16 vCPUs (AMD EPYC), summing to 33 min.", "Together these used 25 vCPU-hours.", "Its runs, timed or not, include those on the perfect crystal, but not any shared ones behind its elements' energies and its competing phases."]}}